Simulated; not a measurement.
{"formula": "Ca4Bi6O13", "space_group": "Amm2", "property": "spontaneous polarisation and its reversal", "method": {"name": "r²SCAN, by the Berry phase along a path from a relaxed non-polar structure, at 0 K", "program": "The DFT code, with our own scripts for that structure, the path, the branch and the barrier", "known_error": "In our tests on 22 ferroelectric phases, the polarisation at 0 K was typically 28% from the one measured at finite temperature and usually too high, by half or more in all five with barriers under 5 meV per atom. At worst it was 6.6 times the measured one in SrBi₂Ta₂O₉ and 3.5 times in Sn₂P₂S₆, or 1.9 and 2.3 times other published values, which we took up only after seeing those misses. No measurement tests the barrier or the field."}, "notes": ["The polarisation is the change from the reference, a non-polar structure halfway to the reversed crystal, on the one branch that the Berry phase follows over 7 points of a path from there to the crystal, which are interpolated and not relaxed. It is the charge that this route carries, and one that moves other atoms, or turns whole molecules, can give another size or the opposite sign.", "The reference was relaxed with its symmetry held, and is given with its own axes, origin and order of sites.", "The shifts of the crystal's sites run from the reference to the crystal, and are measured from the mean of the O atoms.", "The reference is the top of the path. Another route could be easier.", "The ideal field comes from the path's steepest slope of the energy against the polarisation, with the whole crystal turning over at once. Real crystals switch at far lower fields, by moving the walls between domains, if they don't break down first.", "The search went on to far references, which take a large shear, or a shift of over 1.2 Å for some atom or 0.56 Å as a root mean square.", "Where a cation has a lone pair, as Pb, Bi and Sn can, r²SCAN can greatly overstate the polar distortion, as it did in PbTiO₃ and Sn₂P₂S₆.", "The values leave out spin–orbit coupling.", "The remaining notes are on the crystal's structure and ground state.", "With spin–orbit coupling a gap in r²SCAN is usually too narrow, so it needn't be nearer the real one than the gap without."], "structure": {"cell": {"a": 7.229, "b": 17.473, "c": 5.935}, "sites": [["Ca", "8f", 0.2469, 0.2147, 0], ["Bi", "4c", 0.2723, 0, 0.0707], ["Bi", "4d", 0, 0.1118, 0.5495], ["Bi", "4e", 0.5, 0.1136, 0.558], ["O", "2a", 0, 0, 0.168], ["O", "4d", 0, 0.217, 0.7156], ["O", "4e", 0.5, 0.2203, 0.706], ["O", "8f", 0.2433, 0.1536, 0.3559], ["O", "8f", 0.267, 0.0895, 0.8401]], "relaxed_in": "r²SCAN", "starting_structure": "a calculated one from the Materials Project"}, "values": {"spontaneous_polarisation_μC_per_cm2": 71.6, "switching_barrier_upper_bound_meV_per_atom": 138, "polar_well_depth_upper_bound_meV_per_atom": 138, "ideal_switching_field_upper_bound_MV_per_cm": 30.1, "its_components_along_the_axes_μC_per_cm2": {"c": -71.7}, "quanta_between_branches_μC_per_cm2": {"c": 25.4}, "shifts_along_the_polarisation_Å": {"Ca": 0.82, "Bi1": 0.4, "Bi2": 0.53, "Bi3": 0.48, "O1": -0.18, "O2": -0.46, "O3": -0.4, "O4": 0.2, "O5": 0.28}, "reference_band_gap_eV": 2.17, "reference_energy_above_the_crystal_meV_per_atom": 138, "reference_structure": {"space_group": "Cmmm", "cell": {"a": 6.216, "b": 17.02, "c": 7.398}, "sites": [["Ca", "8n", 0, 0.2012, 0.2477], ["Bi", "4i", 0, 0.3966, 0], ["Bi", "4j", 0, 0.3936, 0.5], ["Bi", "4k", 0, 0, 0.2706], ["O", "2a", 0, 0, 0], ["O", "4i", 0, 0.2762, 0], ["O", "4j", 0, 0.2734, 0.5], ["O", "16r", 0.2491, 0.3943, 0.2528]]}}, "ground_state": {"method": "r²SCAN", "program": "dft", "energy_above_hull_meV_per_atom": 4, "magnetic_order": "none"}, "notes_on_the_results": {"notes": ["The path has a gap at every point that was calculated.", "Another reference, in space group Cmmm, lies 188 meV per atom above the crystal. Its unrelaxed path's barrier is 188 meV per atom. By that route the polarisation would be 20.9 μC/cm² along −c, since other atoms end in other places, and so more or less charge is carried across the crystal.", "A far one, in space group Cmmm, lies 560 meV per atom above the crystal. It gives no polarisation, since it has no gap, or one under 0.15 eV, in r²SCAN (whose gaps are usually too narrow).", "The remaining notes are on the crystal's structure and ground state.", "The crystal's relaxation began in space group Pm with 23 atoms in the primitive cell, and ended within 0.03 Å of the higher symmetry of space group Amm2.", "Without spin–orbit coupling, a wide gap in r²SCAN of an oxide of Bi is typically within about 10% of the measured edge of absorption."]}, "run_times": {"this_property": ["r²SCAN relaxation, 4 runs (23 atoms): from 12 s (24 k-points, 9 steps) to 20 s (24 k-points, 14 steps) on 16 vCPUs (AMD EPYC), summing to 61 s.", "r²SCAN single point, 3 runs (23 atoms): from 10 s (120 k-points) to 18 s (240 k-points) on 16 vCPUs (AMD EPYC), summing to 40 s.", "r²SCAN single point with band energies, 4 runs (23 atoms, 24 k-points): from 9 s (bands at 25 k-points) to 13 s (bands at 50 k-points) on 16 vCPUs (AMD EPYC), summing to 42 s.", "r²SCAN single point with Berry-phase polarisation, 13 runs (23 atoms, 100 k-points): 1.7 to 2.3 min each on 4 vCPUs (AMD EPYC), summing to 27 min.", "Together these used 2.4 vCPU-hours."]}}